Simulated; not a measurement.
{"formula": "Rb6MgBr8", "space_group": "Fm-3m", "property": "spin–orbit splittings at the band edges", "method": {"name": "r²SCAN with spin–orbit coupling", "program": "dft", "known_error": "In our tests on 11 semiconductors with no atom heavier than tellurium, r²SCAN's split-off energies were typically 5% under the measured ones (in Carrier and Wei, arXiv:cond-mat/0403409), while its gaps are usually too narrow, and its spin splittings have had only one test against measurement (Sakano et al., arXiv:1205.3005)."}, "notes": ["The bands, and so the gap, were made self-consistent with spin–orbit coupling, with no atom moved.", "The crystal has an inversion, which with time reversal keeps every level twofold, so no band's spins are split.", "The remaining notes are on the crystal's structure and ground state.", "The gap of a halide in r²SCAN+rVV10 is typically 25 to 35% too narrow, by our tests."], "values": {"r²SCAN_gap_without_the_coupling_eV": 4.67, "r²SCAN_gap_with_the_coupling_eV": 4.56, "valence_top_at": "X", "conduction_bottom_at": "Γ", "valence_spin_splitting_meV": 0, "valence_spin_splitting_coefficient_α_eV_Å": 0, "conduction_spin_splitting_meV": 0, "conduction_spin_splitting_coefficient_α_eV_Å": 0}, "structure": {"cell": {"a": 13.46}, "sites": [["Rb", "24d", 0, 0.25, 0.25], ["Mg", "4a", 0, 0, 0], ["Br", "8c", 0.25, 0.25, 0.25], ["Br", "24e", 0.2033, 0, 0]], "relaxed_in": "r²SCAN+rVV10", "starting_structure": "a calculated one, made by putting other elements into a structure from the Materials Project or the Crystallography Open Database and relaxing it with the learned potential PET-OMat"}, "ground_state": {"method": "r²SCAN+rVV10", "program": "dft", "energy_above_hull_meV_per_atom": 37, "magnetic_order": "none"}, "notes_on_the_results": {"notes": ["Without the coupling, neither edge is a threefold level that lies clear of the other bands, so no split-off energy is given."]}, "run_times": {"this_property": ["r²SCAN single point, 2 runs (15 atoms): 11 s (16 k-points) and 16 s (4×4×4 k-mesh) on 4 vCPUs (Intel Xeon).", "r²SCAN single point with band energies, 3 runs (15 atoms, 16 k-points): from 13 s (bands at 6 k-points) to 24 s (bands at 22 k-points) on 4 vCPUs (Intel Xeon), summing to 55 s.", "r²SCAN+SOC single point with band energies (15 atoms, 16 k-points, with a search for the band edges over many further k-points): 5 s on 16 vCPUs (AMD EPYC).", "Together these used 6.8 vCPU-minutes."]}}